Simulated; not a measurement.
{"material": "amorphous SiO₂/largely crystalline HfO₂ with an oxide layer of 75% Th and 25% Sr", "family": "dipole layers between amorphous silica and largely crystalline hafnia", "design": {"dopant": "Sr", "codopant": "Th", "share": 75}, "added_cations_1e14_per_cm2": {"Sr": 1.81, "Th": 5.44}, "method": "Learned potentials made this structure. NEP89 quenched the two films, and PET-MAD relaxed them, and then, with every mass set to 25 u, melted the middle of the stack at 5000 K, held it at 3200 K for 4.5 ps, cooled it to 1400 K in 9 ps and then to 100 K, and relaxed it. r²SCAN at 500 eV (PAW, Γ point, dipole correction) then relaxed it for up to 12 steps, towards 0.12 eV/Å. Atoms tagged 0 stayed where the potentials put them, and those tagged 2 moved as one body. The undoped stacks' and crystalline oxides' values were calculated beforehand in the DFT code, with the same PAW files. A threshold shift is the vacuum step of a blank, which is the same stack with a layer of HfO₂, less this stack's.", "check_against_measurements": "This method missed its check: for six elements, differences between mean shifts were 0.32 V off, where 0.25 was allowed and predicting no change gives 0.44. That supports a large change's direction, and not its size. The other quantities are unchecked. Measured with Sr alone, in other stacks: the most negative of five caps of unknown dose (Kirsch et al., Applied Physics Letters, 2008), whose shifts were 0.25 to 0.6 V in size (Sivasubramani et al., VLSI Symposium 2007). No measured shift was compared for Th.", "limits": "There is no silicon channel, gate metal or fixed charge, and the layer was put at the interface by hand. The potentials have no explicit long-range electrostatics. PET-MAD's energies favour large dipoles more than r²SCAN's do, so it probably exaggerates differences between layers. The slab's free faces can set its gap. The melt's height is fixed by an assumed volume for each oxide, which the added thickness mostly repeats.", "note": "This is one small glass. Its step scatters from glass to glass by 0.6 to 1.2 V, depending on the layer, so only the mean of many is a prediction. A state's shares are as the DFT code divides it among the atoms, and another division would give other shares.", "zero_of_the_shifts": "The blank only adds HfO₂ to HfO₂, which should shift nothing, yet its vacuum step lies 0.26 ± 0.05 V from that of the stack with no layer, for an unknown cause. So the zero of these shifts is unsure by about that much, and those from the blank were mostly more negative than the measured ones.", "threshold_shift_of_all_cells_V": {"mean": -0.555, "standard_error": 0.072, "cells": 128, "mean_from_the_stack_with_no_layer": -0.291}, "r2SCAN": {"vacuum_step_hafnia_less_silica_eV": -0.718, "slab_gap_eV": 4.141, "highest_filled_state_shares": {"O": 0.94, "Si": 0.01, "Hf": 0.02, "Sr": 0.0, "Th": 0.02}, "lowest_empty_state_shares": {"O": 0.39, "Si": 0.0, "Hf": 0.61, "Sr": 0.0, "Th": 0.0}, "threshold_shift_V": 0.17, "largest_force_left_eV_per_angstrom": 0.088, "dopants": {"Sr": {"effective_coordination_number": 5.26, "oxygen_bond_angstrom": 2.53, "share_of_its_oxygens_on_Si": 0.36, "share_of_its_oxygens_on_Hf": 0.55}, "Th": {"effective_coordination_number": 6.24, "oxygen_bond_angstrom": 2.361, "share_of_its_oxygens_on_Si": 0.39, "share_of_its_oxygens_on_Hf": 0.54}}, "Si_O_Si_bridges": 42, "oxygens_on_one_Si": 12, "O_O_bonds": 0}, "structure_from_the_learned_potentials": {"cell_angstrom": [10.5, 10.5, 30.0], "elements": "O O Si Si O O O O O Si O O O Si Si Si O O Si O Si O O Si O Si O Si O O O O O O O Si Si O Si O Si Si Si O O O Si Si O Si O O O O Si O O Si O O O O O O Si O O O O O Si O Hf O O O O Hf Hf Hf O O O O O Hf O Hf O Hf O O O O Hf Hf O O Hf O O O Hf Hf Hf O O O O Hf O O Hf O O Hf Hf O O O O O O O O Hf O Hf O O O O Hf O O O Hf Hf O Hf O O Hf O O O Sr Th Th Th Th O O O O O Th O O O O O O Sr O Th", "tags": "0101110001010011111010110011101101100000001000010100000110111011010100112212122211112121211122221212111212221122211211221221111211121221222112121111111111111111111111", "positions_angstrom": [[4.548, 9.423, 6.512], [9.84, 3.42, 9.597], [1.286, 8.733, 9.121], [0.296, 2.169, 10.063], [6.297, 9.916, 15.44], [3.919, 1.697, 11.265], [8.358, 1.677, 8.682], [8.595, 7.397, 7.976], [8.01, 4.345, 7.788], [4.6, 5.54, 10.296], [7.079, 8.586, 6.023], [9.956, 0.962, 10.825], [4.397, 6.359, 8.899], [4.321, 5.8, 7.403], [10.126, 7.807, 16.293], [2.181, 0.842, 14.235], [9.066, 8.956, 9.996], [3.624, 6.37, 13.796], [2.553, 6.121, 12.644], [0.946, 1.65, 8.664], [9.341, 7.454, 9.406], [2.76, 8.645, 8.434], [6.009, 1.524, 9.933], [4.484, 2.005, 12.78], [8.089, 6.135, 5.796], [7.242, 4.876, 6.443], [7.733, 6.088, 12.871], [4.564, 2.341, 9.92], [7.228, 3.556, 14.199], [6.336, 0.711, 5.54], [3.327, 5.871, 11.223], [1.63, 4.804, 12.956], [6.229, 2.314, 7.58], [5.955, 6.06, 11.051], [3.715, 1.245, 13.998], [0.662, 1.818, 7.054], [0.393, 9.435, 6.447], [3.767, 2.085, 8.514], [6.037, 2.273, 5.982], [2.039, 2.406, 6.478], [8.977, 3.139, 8.251], [6.831, 1.205, 8.58], [1.278, 9.006, 12.204], [0.237, 0.528, 6.148], [6.647, 10.227, 7.959], [4.456, 2.57, 5.841], [3.451, 2.866, 7.097], [9.268, 9.989, 11.209], [1.895, 8.942, 6.005], [0.904, 3.371, 12.724], [9.952, 2.892, 6.969], [6.951, 3.549, 5.471], [3.434, 4.455, 7.379], [9.718, 8.455, 5.853], [8.378, 7.651, 6.388], [4.736, 3.947, 10.01], [1.229, 2.824, 11.201], [3.227, 8.516, 6.86], [7.923, 10.37, 11.948], [1.277, 2.11, 13.705], [1.924, 10.038, 13.269], [3.613, 6.975, 6.532], [9.832, 3.628, 13.007], [7.524, 4.015, 11.222], [6.135, 9.835, 6.462], [8.64, 6.358, 10.355], [0.512, 7.299, 9.298], [10.163, 9.226, 12.358], [0.296, 9.447, 8.06], [5.799, 5.492, 6.837], [7.561, 5.616, 11.334], [1.525, 9.382, 10.607], [1.529, 0.216, 23.0], [5.363, 8.97, 22.52], [9.65, 4.123, 19.55], [0.16, 0.22, 24.472], [1.443, 7.276, 20.893], [9.366, 1.966, 24.1], [1.528, 7.216, 22.998], [9.366, 8.965, 24.102], [1.053, 7.247, 16.731], [9.579, 7.001, 20.187], [0.959, 1.571, 18.355], [5.966, 1.481, 13.134], [5.409, 7.219, 24.479], [8.029, 7.49, 19.115], [8.22, 0.216, 24.528], [5.237, 5.439, 20.324], [2.64, 1.966, 22.716], [0.45, 5.459, 20.338], [4.591, 0.82, 17.011], [1.616, 5.493, 18.791], [0.161, 7.219, 24.473], [8.22, 3.717, 24.527], [4.113, 8.965, 24.104], [6.777, 7.216, 23.005], [4.431, 5.218, 18.422], [0.113, 5.472, 22.515], [2.684, 0.176, 17.915], [7.888, 1.967, 22.716], [4.075, 3.834, 20.536], [7.944, 0.892, 17.266], [7.8, 3.585, 19.137], [1.528, 3.716, 22.999], [5.246, 8.783, 20.415], [8.22, 7.216, 24.529], [5.409, 0.218, 24.477], [7.889, 5.467, 22.715], [6.662, 7.332, 20.829], [4.968, 2.097, 20.449], [7.891, 8.966, 22.716], [5.409, 3.718, 24.479], [4.112, 5.466, 24.105], [1.828, 0.742, 15.815], [10.12, 3.4, 16.044], [4.113, 1.965, 24.105], [7.565, 0.356, 19.14], [6.993, 5.612, 18.949], [0.114, 8.971, 22.516], [5.362, 5.471, 22.521], [8.81, 1.763, 19.874], [0.16, 3.718, 24.471], [2.968, 3.717, 24.527], [6.655, 3.788, 20.847], [8.951, 9.416, 19.624], [0.275, 2.013, 20.243], [6.308, 2.071, 18.949], [6.778, 0.215, 23.005], [3.443, 1.406, 19.422], [5.014, 4.041, 15.847], [4.048, 9.392, 18.948], [2.968, 0.216, 24.527], [5.199, 9.266, 16.924], [0.113, 1.971, 22.514], [2.642, 8.967, 22.712], [1.006, 0.24, 20.894], [9.365, 5.466, 24.101], [6.777, 3.717, 23.005], [5.362, 1.972, 22.521], [5.945, 5.333, 17.055], [1.416, 9.196, 18.717], [2.967, 7.216, 24.526], [0.299, 8.876, 20.346], [2.64, 5.467, 22.714], [6.56, 9.012, 18.671], [6.92, 6.04, 15.434], [8.145, 8.973, 14.147], [5.55, 5.247, 13.805], [7.99, 2.192, 12.459], [8.955, 4.913, 14.96], [6.293, 1.779, 15.723], [4.123, 7.122, 20.3], [3.228, 9.103, 16.639], [9.925, 9.399, 15.979], [9.662, 7.036, 14.923], [1.646, 7.468, 12.459], [2.817, 7.28, 18.098], [8.462, 1.197, 14.549], [6.233, 0.185, 20.804], [1.323, 3.618, 20.87], [7.438, 3.801, 17.134], [5.1, 7.248, 16.996], [4.408, 3.59, 12.933], [2.77, 3.526, 18.254], [8.945, 7.368, 17.39], [10.007, 1.229, 16.23]]}, "structure_after_r2SCAN": {"cell_angstrom": [10.5, 10.5, 30.0], "elements": "O O Si Si O O O O O Si O O O Si Si Si O O Si O Si O O Si O Si O Si O O O O O O O Si Si O Si O Si Si Si O O O Si Si O Si O O O O Si O O Si O O O O O O Si O O O O O Si O Hf O O O O Hf Hf Hf O O O O O Hf O Hf O Hf O O O O Hf Hf O O Hf O O O Hf Hf Hf O O O O Hf O O Hf O O Hf Hf O O O O O O O O Hf O Hf O O O O Hf O O O Hf Hf O Hf O O Hf O O O Sr Th Th Th Th O O O O O Th O O O O O O Sr O Th", "tags": "0101110001010011111010110011101101100000001000010100000110111011010100112212122211112121211122221212111212221122211211221221111211121221222112121111111111111111111111", "positions_angstrom": [[4.548, 9.423, 6.512], [9.847, 3.434, 9.583], [1.286, 8.733, 9.121], [0.32, 2.202, 10.054], [6.329, 10.21, 15.388], [3.9, 1.737, 11.245], [8.358, 1.677, 8.682], [8.595, 7.397, 7.976], [8.01, 4.345, 7.788], [4.595, 5.556, 10.296], [7.079, 8.586, 6.023], [9.989, 0.997, 10.814], [4.397, 6.359, 8.899], [4.321, 5.8, 7.403], [10.148, 8.053, 16.155], [2.185, 0.914, 14.167], [9.08, 8.972, 9.987], [3.598, 6.47, 13.792], [2.541, 6.188, 12.639], [0.946, 1.65, 8.664], [9.354, 7.473, 9.397], [2.76, 8.645, 8.434], [6.003, 1.538, 9.923], [4.484, 2.094, 12.737], [8.089, 6.135, 5.796], [7.242, 4.876, 6.443], [7.783, 6.102, 12.778], [4.564, 2.364, 9.909], [7.228, 3.725, 14.111], [6.336, 0.711, 5.54], [3.342, 5.911, 11.233], [1.629, 4.865, 12.949], [6.229, 2.314, 7.58], [5.961, 6.092, 11.02], [3.711, 1.316, 13.931], [0.662, 1.818, 7.054], [0.393, 9.435, 6.447], [3.767, 2.085, 8.514], [6.037, 2.273, 5.982], [2.039, 2.406, 6.478], [8.977, 3.139, 8.251], [6.831, 1.205, 8.58], [1.259, 9.051, 12.191], [0.237, 0.528, 6.148], [6.647, 10.227, 7.959], [4.456, 2.57, 5.841], [3.451, 2.866, 7.097], [9.268, 10.033, 11.179], [1.895, 8.942, 6.005], [0.904, 3.446, 12.666], [9.952, 2.892, 6.969], [6.951, 3.549, 5.471], [3.434, 4.455, 7.379], [9.718, 8.455, 5.853], [8.378, 7.651, 6.388], [4.737, 3.968, 9.993], [1.269, 2.895, 11.153], [3.227, 8.516, 6.86], [7.908, 10.437, 11.873], [1.248, 2.159, 13.63], [1.925, 10.083, 13.246], [3.613, 6.975, 6.532], [9.835, 3.725, 12.889], [7.496, 4.032, 11.094], [6.135, 9.835, 6.462], [8.66, 6.343, 10.295], [0.512, 7.299, 9.298], [10.151, 9.295, 12.346], [0.296, 9.447, 8.06], [5.799, 5.492, 6.837], [7.572, 5.621, 11.258], [1.518, 9.409, 10.591], [1.577, 0.542, 22.856], [5.412, 9.296, 22.377], [9.717, 4.406, 19.424], [0.208, 0.546, 24.329], [1.499, 7.591, 20.738], [9.414, 2.292, 23.957], [1.576, 7.542, 22.855], [9.414, 9.29, 23.959], [1.077, 7.53, 16.622], [9.634, 7.31, 20.035], [1.012, 1.877, 18.226], [5.977, 1.617, 13.07], [5.457, 7.545, 24.335], [8.081, 7.804, 18.98], [8.269, 0.542, 24.385], [5.294, 5.746, 20.183], [2.689, 2.292, 22.573], [0.509, 5.767, 20.19], [4.608, 1.111, 16.912], [1.662, 5.759, 18.64], [0.209, 7.545, 24.33], [8.268, 4.043, 24.384], [4.161, 9.291, 23.96], [6.825, 7.542, 22.862], [4.478, 5.519, 18.293], [0.161, 5.798, 22.372], [2.717, 0.463, 17.819], [7.937, 2.292, 22.573], [4.147, 4.14, 20.411], [8.008, 1.206, 17.166], [7.867, 3.896, 18.996], [1.576, 4.042, 22.856], [5.295, 9.091, 20.284], [8.268, 7.541, 24.386], [5.457, 0.544, 24.334], [7.938, 5.793, 22.572], [6.728, 7.655, 20.698], [5.032, 2.407, 20.302], [7.939, 9.292, 22.573], [5.457, 4.044, 24.336], [4.161, 5.792, 23.962], [1.855, 0.902, 15.752], [10.204, 3.635, 15.862], [4.162, 2.291, 23.962], [7.623, 0.666, 19.027], [7.039, 5.923, 18.817], [0.162, 9.296, 22.373], [5.411, 5.797, 22.378], [8.86, 2.069, 19.749], [0.208, 4.044, 24.328], [3.016, 4.043, 24.384], [6.732, 4.112, 20.709], [9.002, 9.719, 19.469], [0.326, 2.344, 20.103], [6.352, 2.401, 18.78], [6.826, 0.541, 22.862], [3.495, 1.713, 19.317], [5.058, 4.276, 15.794], [4.086, 9.693, 18.836], [3.017, 0.542, 24.384], [5.222, 9.537, 16.837], [0.161, 2.297, 22.371], [2.69, 9.292, 22.569], [1.05, 0.562, 20.756], [9.413, 5.792, 23.958], [6.825, 4.043, 22.862], [5.41, 2.298, 22.378], [6.004, 5.64, 16.938], [1.452, 9.488, 18.593], [3.016, 7.542, 24.383], [0.341, 9.193, 20.212], [2.689, 5.792, 22.571], [6.605, 9.332, 18.55], [6.905, 6.3, 15.26], [8.104, 9.182, 14.12], [5.545, 5.367, 13.7], [8.017, 2.27, 12.413], [8.962, 5.132, 14.835], [6.313, 2.045, 15.696], [4.193, 7.429, 20.168], [3.264, 9.367, 16.539], [9.933, 9.643, 15.854], [9.696, 7.268, 14.79], [1.607, 7.506, 12.422], [2.841, 7.57, 17.983], [8.515, 1.378, 14.447], [6.286, 0.515, 20.672], [1.384, 3.938, 20.739], [7.548, 4.149, 16.997], [5.156, 7.538, 16.9], [4.365, 3.674, 12.904], [2.848, 3.816, 18.071], [8.953, 7.616, 17.242], [10.066, 1.474, 16.124]]}, "run_times": ["melt and quench of 2 cells with the learned potential PET-MAD, 64 runs (166 atoms): 2,112 to 5,669 s each on 4 vCPUs (AMD EPYC, Intel Xeon).", "r²SCAN relaxation, 128 runs (166 atoms): 172 to 1,540 s each on 16 vCPUs (AMD EPYC, Intel Xeon).", "HSE06 single point, 4 runs (166 atoms): 456 to 964 s each on 16 vCPUs (AMD EPYC, Intel Xeon)."]}